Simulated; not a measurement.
{"formula": "La4GeSb2Te", "space_group": "P2/m", "property": "plasma frequency and Fermi velocity", "method": {"name": "r²SCAN+rVV10", "program": "The DFT code and BoltzTraP2 26.3.1", "known_error": "In our tests on 28 metals, its plasma frequencies missed the measured ones by 13% in the median and were mostly too high, most of all in the magnets Fe and FeSn, at 1.7 and 2.6 times the measured."}, "notes": ["BoltzTraP2 interpolated the bands from 1584 irreducible k-points. The sums over the Fermi surface are at 300 K, without spin–orbit coupling. The plasma frequency is Drude's, unscreened. All electrons are taken to have one mean free path λ, which isn't calculated. Correlations that make electrons heavier are left out."], "caution": "Some of these results are doubtful; see the notes after them.", "structure": {"cell": {"a": 7.888, "b": 4.554, "c": 7.915, "beta": 109.27}, "sites": [["La", "2m", 0.2482, 0, 0.7627], ["La", "2n", 0.2415, 0.5, 0.2377], ["Ge", "1a", 0, 0, 0], ["Sb", "1e", 0.5, 0.5, 0], ["Sb", "1g", 0.5, 0, 0.5], ["Te", "1f", 0, 0.5, 0.5]], "relaxed_in": "r²SCAN+rVV10", "starting_structure": "a calculated one from the Alexandria database"}, "values": {"plasma_frequency_eV": 1.43, "rms_fermi_velocity_1e5_m_per_s": 4.52, "resistivity_times_mean_free_path_1e-16_ohm_m2": 118, "lowest_plasma_frequency_eV": 1.37, "highest_plasma_frequency_eV": 1.48, "resistivity_times_mean_free_path_along_best_axis_1e-16_ohm_m2": 113, "resistivity_times_mean_free_path_along_worst_axis_1e-16_ohm_m2": 126}, "ground_state": {"method": "r²SCAN+rVV10", "program": "dft", "energy_above_hull_meV_per_atom": 25, "magnetic_order": "none"}, "notes_on_the_results": {"notes": ["The plasma frequency is 1.48 eV at 5° from [10−1], 1.43 along b and 1.37 at 5° from [101], with a root mean square of 1.43. On their own k-mesh, these sums have 0.13 states per eV and atom at the Fermi level.", "The resistivity times λ is 113 × 10⁻¹⁶ Ω m² along b, 115 at 6° from [10−1] and 126 at 6° from [101], with a harmonic mean of 118.", "In this method it has few carriers, whose number rests on a slight overlap of the bands, so these figures are only rough."]}, "run_times": {"this_property": ["r²SCAN+rVV10 single point with band energies, 7 runs (8 atoms, 168 k-points): from 12 s (bands at 78 k-points) to 52 s (bands at 1,584 k-points) on 16 vCPUs (AMD EPYC), summing to 2.8 min.", "BoltzTraP2, band interpolation and Boltzmann transport, 4 runs (8 atoms, 5 bands): from 4 s (78 irreducible k-points) to 14 s (1,584 irreducible k-points) on 4 vCPUs (AMD EPYC), summing to 26 s.", "Together these used 46 vCPU-minutes."]}}